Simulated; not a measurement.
{"formula": "Cu4O(AsO4)2", "space_group": "P-1", "property": "orbital make-up of the electronic states", "method": {"name": "r²SCAN+U (U = 3 eV on Cu), with Löwdin's projections of the states", "program": "our DFT code", "known_error": "In our tests on eleven compounds of Cr to Ni, VASP's U, which acts on other orbitals than our DFT code's, gave the d states 1 to 9 points more of the valence edge, in one made the lowest empty state another band's, and moved the d states' centre up by up to 0.4 eV and the anion's p down by up to 0.6 in the five where those were compared, while another choice of orbitals often changes a share by 10 to 60% of itself."}, "notes": ["Our DFT code projects the states on free atoms' orbitals, made orthogonal by Löwdin's method, and our own script averages over energy, so counts and shares are approximate.", "A shell's centre is the mean energy of the middle 80% of its filled states, over all its element's atoms, and its marks are the means around their 10% and 90% points. Its count includes its share of the bonds, so a formally empty shell has one too.", "What a shell has below the lowest energy that is counted, as in the 2s bands of N, O and F, is left out, so its count can be short.", "Energies are from the valence-band top, and states are counted down to −12 eV, or −17 for As 4s. A shell may have gaps between its marks, so its centre is a mean and needn't be a level. Weight in a distant band can pull a mark far out, and the centre too.", "The U lowers the filled states of the shell that it acts on and raises the empty ones, so these figures depend on its size.", "The shares of the highest filled and the lowest empty state are means over any states that are degenerate with them. Those within 0.3 eV can differ, since a flatter band nearby can outweigh that state.", "The rest of the states lies in shells that aren't named, such as most elements' outer s, or in no orbital, as between the atoms. Most metals' empty p shells aren't projected on, so their neighbours' counts and shares take in part of that weight.", "The remaining notes are on the crystal's structure and ground state.", "In our tests on ten oxides and oxychlorides of divalent Cu, the gap in r²SCAN with a U missed measured ones by 0.4 eV on average, and was from 1.0 too narrow to 0.4 too wide.", "r²SCAN+U can choose the wrong magnetic order, or give one to a crystal that really has none."], "caution": "The crystal's structure or ground state is in some doubt; see the notes after the results.", "values": {"filled_shells": {"Cu 3d": {"electrons_per_atom": 9.2, "centre_eV": -3.1, "lower_mark_eV": -5.4, "upper_mark_eV": -1.1}, "As 4s": {"electrons_per_atom": 0.5, "centre_eV": -9.12, "lower_mark_eV": -9.4, "upper_mark_eV": -6.1}, "As 4p": {"electrons_per_atom": 1.2, "centre_eV": -5.19, "lower_mark_eV": -6.5, "upper_mark_eV": -2.1}, "O 2p": {"electrons_per_atom": 5.1, "centre_eV": -2.99, "lower_mark_eV": -6.5, "upper_mark_eV": -0.6}}, "shares_within_0.3_eV_of_the_valence_band_top_percent": {"O 2p": 71, "Cu 3d": 25, "the rest": 3}, "shares_within_0.3_eV_of_the_conduction_band_bottom_percent": {"Cu 3d": 69, "O 2p": 21, "As 4p": 1, "As 4s": 1, "the rest": 8}, "shares_of_the_highest_filled_state_percent": {"O 2p": 72, "Cu 3d": 24, "As 4p": 1, "the rest": 3}, "shares_of_the_lowest_empty_state_percent": {"Cu 3d": 72, "O 2p": 17, "As 4s": 2, "As 4p": 1, "the rest": 9}}, "structure": {"cell": {"a": 6.397, "b": 7.685, "c": 8.272, "alpha": 98.87, "beta": 112.4, "gamma": 98.2}, "sites": [["Cu", "2i", 0.0866, 0.3644, 0.2339], ["Cu", "2i", 0.1425, 0.878, 0.5843], ["Cu", "2i", 0.349, 0.8369, 0.0529], ["Cu", "2i", 0.3904, 0.6176, 0.7617], ["As", "2i", 0.1259, 0.2348, 0.8497], ["As", "2i", 0.5012, 0.7128, 0.4149], ["O", "2i", 0.0075, 0.9288, 0.3441], ["O", "2i", 0.0342, 0.7703, 0.0283], ["O", "2i", 0.1621, 0.4414, 0.8094], ["O", "2i", 0.2013, 0.7791, 0.7926], ["O", "2i", 0.2279, 0.3062, 0.4688], ["O", "2i", 0.3412, 0.7192, 0.5372], ["O", "2i", 0.3743, 0.1856, 0.9874], ["O", "2i", 0.3736, 0.5133, 0.2501], ["O", "2i", 0.498, 0.1152, 0.6884]], "relaxed_in": "r²SCAN+U (U = 3 eV on Cu)", "starting_structure": "a measured one from the Crystallography Open Database"}, "ground_state": {"method": "r²SCAN+U", "program": "our DFT code", "energy_above_hull_meV_per_atom": 10, "magnetic_order": "antiferromagnetic"}, "notes_on_the_results": {"notes": ["The remaining notes are on the crystal's structure and ground state.", "The electrons with a U may settle in several states, and this is the lowest that a search found in this cell."]}, "run_times": {"this_property": ["Our DFT code, r²SCAN+U single point with density of states (60 atoms, 48 k-points, 280-point k-mesh for the density of states, spin-polarised): 9.9 min on 16 vCPUs (AMD EPYC)."]}}